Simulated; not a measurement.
{"fragment": "CH3C(CH)O", "formula": "C3H4O", "face": "TiN(100)", "about": "Part of a network of reactions for the thermal atomic layer deposition of TiN on itself. The slab was cut from the crystal at rev-vdW-DF2's lattice (a = 4.230 Å), and is 6.4 Å thick, with its lowest 50% of atoms held and N and Ti outermost. In rev-vdW-DF2 it had the lowest surface energy of 6 endings with the film's own formula, of 6 low-index faces that aren't polar, each in its smallest cell. In rev-vdW-DF2's tests of this slab with Cl, CO and an adatom, a finer k-mesh than the energies' moved an energy of adsorption by up to 0.03 eV (1.4%), a wider cell (where the site was the same) by 0.010 eV (0.5%), and more held layers by 0.12 eV (6.2%), where the percentages are of those energies' mean size. Its low work function can bring the program's warning of density in the vacuum, but 7.5 Å more vacuum moved the energies of NH₃, NH₂ and Br by under 0.001 eV (0.1% of their binding). Vibrations are taken on a rigid slab, so by the reduced mass the stretch of a bond to one of its N, other than H's, can be a quarter or more too low.", "method": "Plane-wave PAW DFT. rev-vdW-DF2 made the structures and vibrations, from starts that learned potentials proposed, and r²SCAN+rVV10, optB88-vdW and RPBE are single points on those structures. optB88-vdW is close kin to rev-vdW-DF2, so their agreement shows little, and RPBE has no dispersion, so it binds large fragments too weakly. A star marks what is adsorbed. Each fragment is alone in its cell on a clean face, where a film that grows is crowded and rough. Energies are electronic, with no zero-point energy unless they say so. The slab is Ti48N48, with its lowest 48 atoms held, in a cell of 1.07 nm² by 25 Å, with a dipole correction. Its k-mesh is 2×2 shifted for structures and 3×3 for energies, which are extrapolated from a Gaussian smearing of 0.2 eV. Each energy had a search for lower electronic states. rev-vdW-DF2's also tested for a magnet, and the other methods have spin only where it found one. Free molecules and solids were relaxed in rev-vdW-DF2 too, in cells and meshes of their own, and each method has one cutoff for them and the slab. Atoms count as bonded within 1.22 times the sum of their covalent radii plus 0.1 Å, and hollows of different stacking aren't told apart. Wavenumbers are with the slab held still, so by the reduced mass the stretch of a bond to one of its atoms is too low, by up to about half where that atom is much the lighter.", "search": "The learned potential PET-MAD relaxed 112 starts, which were made by docking it at random sites. It then tried 64 changes to the lowest. Another learned potential relaxed 144 more starts. DFT relaxed 2 of the proposed structures.", "known_errors": ["Against 9 binding energies of H, O and small molecules on Ru, Rh and Ir, derived from measurements, the mean absolute error was 0.33 eV (29% of the mean size) in rev-vdW-DF2, 0.49 (43%) in r²SCAN+rVV10, 0.33 (29%) in optB88-vdW and 0.29 (25%) in RPBE. In rev-vdW-DF2, all of them were too strong. RPBE's error is mostly that of NH₃ and two alkanes, which it binds too weakly or not at all. In rev-vdW-DF2, 7 differences between them of over 0.2 eV (0.61 on average) were 25% off, and 100% had the right sign. So rev-vdW-DF2 missed our pass mark (0.2 eV and 25%, with differences under 50% off and 85% right in sign). Trends between faces are barely tested. No measured case had a halogen, a precursor or a large ligand, or was on Mo or a compound.", "A random 75 early fragments were searched again, about three times as hard and from another seed. In rev-vdW-DF2 that found a state over 0.1 eV lower (3% of a mean formation energy) in 6 of them, by at most 0.8 eV. The larger ones among them had had about 50 to 65 starts on PET-MAD, where later ones have 112."], "formation_energy_eV": {"reaction": "3 CH4(g) + H2O(g) → CH3C(CH)O* + 5 H2(g)", "rev-vdW-DF2": 2.55, "r²SCAN+rVV10": 2.63, "optB88-vdW": 2.29, "RPBE": 3.53, "range": "1.24 eV, 45% of their mean size (0.34 eV without RPBE)", "signs": "agree"}, "in_rev-vdW-DF2": {"bonded": "C to 1 Ti; O to 1 Ti", "bonds_to_the_slab_Å": {"C1–Ti(s)": [2.1], "O8–Ti(s)": [1.9]}, "own_bonds_Å": {"C1–H2": 1.1, "C1–C3": 1.37, "C3–C4": 1.51, "C4–H5": 1.1, "C4–H6": 1.1, "C4–H7": 1.1, "C3–O8": 1.34}, "bader_charge_e": -1.02, "bader_charges_e": {"C1": -0.44, "H2": -0.02, "C3": 0.53, "C4": 0.03, "H5": 0.0, "H6": -0.0, "H7": 0.0, "O8": -1.14}, "work_function_eV": {"clean": 3.17, "with_it": 3.63}, "d_band_centre_of_the_bonded_atoms_when_clean_eV": 0.79, "largest_move_of_a_slab_atom_Å": 0.27, "wavenumbers_cm-1": "57 138 143 180 203 235 332 544 552 606 728 898 986 1010 1037 1234 1343 1408 1421 1468 2930 2977 2980 3037", "poses_and_their_eV_above_it_on_the_structures_mesh": [["C to 1 Ti; O to 1 Ti", 0.0], ["C to 1 N and 2 Ti; O to 1 Ti", 0.24]], "structure_Å": "C1 0.00 0.00 2.18; H2 -0.68 0.45 2.92; C3 1.04 -0.70 2.74; C4 1.28 -0.87 4.22; H5 2.28 -0.48 4.49; H6 0.52 -0.34 4.81; H7 1.27 -1.94 4.49; O8 1.97 -1.31 2.00; Ti(s) -0.27 0.19 0.11; Ti(s) 2.21 -1.46 0.12"}, "run_times": ["a search for a fragment's poses with the learned potential PET-MAD (104 atoms): 829 s on 16 vCPUs (Intel Xeon).", "relaxations with a learned potential, and not DFT (104 atoms): 19 s on one shared H100.", "rev-vdW-DF2 relaxation of a slab, 3 runs (96 to 104 atoms): 72 to 137 s each on 16 vCPUs (AMD EPYC, Intel Xeon).", "rev-vdW-DF2 single point on a slab, with a search for lower electronic states, 3 runs (96 to 104 atoms): 53 to 482 s each on 16 vCPUs (AMD EPYC, Intel Xeon).", "r²SCAN+rVV10 single point on a slab, with a search for lower electronic states, 2 runs (96 to 104 atoms): 141 to 182 s each on 16 vCPUs (AMD EPYC).", "optB88-vdW single point on a slab, with a search for lower electronic states, 2 runs (96 to 104 atoms): 53 to 67 s each on 16 vCPUs (AMD EPYC).", "RPBE single point on a slab, with a search for lower electronic states, 2 runs (96 to 104 atoms): 50 to 125 s each on 16 vCPUs (AMD EPYC, Intel Xeon).", "rev-vdW-DF2 force constants of an adsorbate by finite differences in the DFT code, 2 runs (104 atoms): 400 to 1,185 s each on 16 vCPUs (AMD EPYC, Intel Xeon)."]}